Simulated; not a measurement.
{"step": "Ni(tmeda)Cl2* + H* → Ni(tmeda)Cl* + HCl*", "abbreviations": {"tmeda": "tetramethylethylenediamine, C6H16N2"}, "face": "NiAl(100)", "about": "Part of a network of reactions for the thermal atomic layer deposition of NiAl on itself. The slab was cut from the crystal at rev-vdW-DF2's lattice (a = 2.881 Å), and is 8.6 Å thick, with its lowest 57% of atoms held and Al outermost. In rev-vdW-DF2 its surface energy is 26% above that of the lowest face that was tried, (110), at chemical potentials midway between those of the film's equilibria with its two neighbouring solids. In rev-vdW-DF2's tests of this slab with Cl, CO and an adatom, a finer k-mesh than the energies' moved an energy of adsorption by up to 0.02 eV (1.4%), a wider cell (where the site was the same) by 0.007 eV (0.4%), and more held layers by 0.03 eV (1.9%), where the percentages are of those energies' mean size.", "method": "Plane-wave PAW DFT in our DFT code. rev-vdW-DF2 made the structures and vibrations, from starts that learned potentials proposed, and r²SCAN+rVV10, optB88-vdW and RPBE are single points on those structures. optB88-vdW is close kin to rev-vdW-DF2, so their agreement shows little, and RPBE has no dispersion, so it binds large fragments too weakly. A star marks what is adsorbed. Each fragment is alone in its cell on a clean face, where a film that grows is crowded and rough. Energies are electronic, with no zero-point energy unless they say so. The slab is Al72Ni54, with its lowest 72 atoms held, in a cell of 1.49 nm² by 27.5 Å, with a dipole correction. Its k-mesh is 2×2 shifted for structures and 3×3 shifted for energies, which are extrapolated from a Gaussian smearing of 0.2 eV. Each energy had a search for lower electronic states. rev-vdW-DF2's also tested for a magnet, and the other methods have spin only where it found one. Reactants and products are each at their lowest found, and apart, from runs that aren't among those timed here. For a metal complex that any cycle doses, a whole silane, H2, O2, O3 and N2O, that is only among the forms in which it lands from the gas.", "search": "The learned potential PET-MAD began 36 scans and 80 guesses with the bonds half made, and refined the lowest.", "known_errors": ["Against 9 binding energies of H, O and small molecules on Ru, Rh and Ir, derived from measurements, the mean absolute error was 0.33 eV (29% of the mean size) in rev-vdW-DF2, 0.49 (43%) in r²SCAN+rVV10, 0.33 (29%) in optB88-vdW and 0.29 (25%) in RPBE. In rev-vdW-DF2, all of them were too strong. RPBE's error is mostly that of NH₃ and two alkanes, which it binds too weakly or not at all. In rev-vdW-DF2, 7 differences between them of over 0.2 eV (0.61 on average) were 25% off, and 100% had the right sign. So rev-vdW-DF2 missed our pass mark (0.2 eV and 25%, with differences under 50% off and 85% right in sign). Trends between faces are barely tested. No measured case had a halogen, a precursor or a large ligand, or was on Mo or a compound.", "In all 26 whole reactions that were checked against tabulated enthalpies (of metal halides, carbonyls and RuO₄), all four methods put the way from the gaseous precursor to the film too far uphill, by a mean 1.6 to 1.9 eV a molecule (47% to 57% of the mean size). Their spread doesn't show this error, and how it's shared among the steps is unknown.", "A random 162 steps were searched again on PET-MAD alone, about three times as hard and from another seed. In rev-vdW-DF2 its top was over 0.1 eV lower (about 14% of a typical barrier) in 24, and that much higher in 11. Only 10 of the lower ones were converged saddles that lead to the products, and those were at most 0.5 eV lower.", "As a test of the program alone, VASP made r²SCAN+rVV10 single points on the same structures for 1099 steps of smaller fragments without spin. Its barriers differed from our DFT code's by a mean 0.004 eV (0.6% of their mean size), and by at most 0.03."], "outcome": "Its barrier is unknown, which doesn't show that the step is slow. The search with the potential found no path from these reactants to these products.", "notes": ["HCl* has no energy, as it relaxed to Cl* + H*.", "Whatever has over nine atoms other than H is in a wider cell than the rest. Each energy is taken against its own cell's clean slab."], "run_times": ["a search for a fragment's poses with the learned potential PET-MAD (153 atoms): 1,703 s on 16 vCPUs (AMD EPYC).", "a search for a step's saddles with the learned potential PET-MAD (154 atoms): 4,641 s on 16 vCPUs (Intel Xeon)."]}